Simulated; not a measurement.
{"formula": "NdVO4", "space_group": "I4_1/amd", "property": "each d shell's own U and V, and the gap and moments with them", "method": {"name": "linear response for U and V in r²SCAN, starting from the crystal as relaxed in r²SCAN", "program": "dft", "settings": {"element": "V"}, "run_in": "r²SCAN+U+V", "as_run": ["The DFT code calculated U and V by linear response in r²SCAN, without spin and with no atom moved, and repeated that until they were self-consistent."], "by_quantity": ["band gap: r²SCAN with its own U and V"], "in_general": "U, the repulsion within a d shell, and V, that with the ligands' p shells, come from their occupations' response to shifted levels, self-consistently in r²SCAN, on the ground state's structure and magnetic order. A U belongs to its functional and orbitals, here the 2+ ions'. Gaps missed measured ones by 0.4 eV on average in chlorides, bromides and chalcogenides, and 1 in oxides. MnF₂'s is over 3 eV too narrow. The DFT code calculates the states, their responses and each U and V. Our own scripts take means, gaps and orbitals' shares from its outputs, and the middle of any V that it gives only as a range.", "caveats": ["U and V are calculated, but the orbitals on which they act were chosen here partly for giving gaps nearer to some measured ones, perhaps including this crystal's.", "Our PAW files hold the 4f electrons of Nd in the core, as those of a trivalent ion, so its 4f moments and levels are left out unless a method treats that shell by name."]}, "notes": ["The DFT code calculated U and V by linear response in r²SCAN, without spin and with no atom moved, and repeated that until they were self-consistent."], "structure": {"origin_choice": 2, "cell": {"a": 7.362, "c": 6.437}, "sites": [["Nd", "4a", 0, 0.75, 0.125], ["V", "4b", 0, 0.25, 0.375], ["O", "16h", 0, 0.0708, 0.2062]], "relaxed_in": "r²SCAN", "starting_structure": "a measured one from the Crystallography Open Database"}, "values": {"mean_U_by_linear_response_in_r²SCAN_in_eV": 6.45, "mean_V_to_the_ligands_by_linear_response_in_r²SCAN_in_eV": 1.38, "band_gap_by_r²SCAN+U+V_in_eV": 4.25, "band_gap_by_r²SCAN+U_with_its_own_U_and_no_V_in_eV": 3.87, "largest_moment_of_an_atom_by_r²SCAN+U+V_in_μB": 0}, "notes_on_the_results": {"notes": ["U: V 6.45 eV. V: V–O 1.38 eV at 1.71 Å.", "Raising the d levels of one V atom drives electrons out of its shell at 0.427 per eV with the potential held, and at 0.121 once the other electrons have responded. U is roughly the difference of those two rates' reciprocals.", "Occupations of the natural d orbitals, out of 1: V, 3.02 electrons, 0.35 × 2, 0.32, 0.24 × 2 of each spin.", "Band gap: U and V give 4.25 eV, the same U alone gives 3.87 eV, and plain r²SCAN gives 3.38 eV.", "Within 0.3 eV of the k-mesh's band edges, the valence band is 98% O p, and the conduction band 64% V d and 34% other orbitals. Here d is counted on the 2+ ions' orbitals, and the other orbitals are all the rest, such as s bands and the other cations' empty shells."]}, "run_times": {"this_calculation": ["r²SCAN+U+V self-consistent Hubbard parameters by DFPT with ground states and bands (12 atoms, 2×2×2 k-mesh, 2×2×2 q-mesh): 5.5 min on 4 vCPUs (Intel Xeon)."]}}